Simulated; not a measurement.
{"formula": "Cs3Fe2F9", "space_group": "P6_3/mmc", "property": "magnetocrystalline anisotropy and orbital moments", "method": {"name": "r²SCAN with spin–orbit coupling, in the projected form, by second variation", "program": "dft", "known_error": "On insulators with first-row d³ or high-spin d⁵ ions in our tests, it missed the measured anisotropy by up to 0.35 meV per magnetic atom. On eight of those in the DFT code, second variation missed by up to 0.13 meV, which was half of that crystal's measured value, and gave the wrong sign for one with a tiny anisotropy. r²SCAN has no unique form for spins that can tilt. On 60 random magnets with small cells, in the DFT code but with older PAW data and coarser k-meshes, the spin–orbit part in its multicollinear form, which we trust less, differed from the projected form's by a median of 21%, and had the other sign for 6. In the projected form, second variation came within 10% of self-consistent runs for 56 of the 58 of those that had both."}, "notes": ["These values belong to the calculated collinear order, which may well not be the real one, and another order would have others.", "The anisotropy is for 0 K, and includes the dipolar energy. We haven't tested the orbital moments against measurements.", "An element's sites are numbered as they come in the structure.", "The remaining notes are on the crystal's structure and ground state.", "In our tests on five chlorides and bromides, the gap in r²SCAN with a U was up to 1.5 eV too narrow. We have tested no fluoride, whose gap may be several eV too narrow.", "r²SCAN+U can choose the wrong magnetic order, or give one to a crystal that really has none."], "caution": "Some of these results are doubtful; see the notes after them.", "values": {"anisotropy_constant_MJ_per_m3": 0.022, "anisotropy_energy_meV_per_magnetic_atom": 0.017, "easy_axis": "c", "direction_is_clear_of_the_known_error": false, "orbital_moments_μB": {"spins along c": {"Fe": 0.013}, "spins along a": {"Fe": 0.012}}}, "structure": {"cell": {"a": 6.341, "c": 14.754}, "sites": [["Cs", "2c", "1/3", "2/3", 0.25], ["Cs", "4f", "1/3", "2/3", 0.5688], ["Fe", "4e", 0, 0, 0.1513], ["F", "6h", 0.867, 0.734, 0.25], ["F", "12k", 0.151, 0.302, 0.093]], "relaxed_in": "r²SCAN+U (U = 2.5 eV on Fe)", "starting_structure": "a measured one from the Crystallography Open Database"}, "ground_state": {"method": "r²SCAN+U", "program": "dft", "energy_above_hull_meV_per_atom": 0, "magnetic_order": "antiferromagnetic", "kind_of_order_is_decided_in_this_method": false}, "notes_on_the_results": {"notes": ["In the calculated order, spins are parallel out to 2.91 Å, and opposed in all of the Fe–Fe pairs at 4.46 Å and in none at 6.34 Å. The real crystal's pattern can be another.", "Spin–orbit coupling is added to the collinear state by second variation. In r²SCAN the spin moments within atomic spheres are Fe ±3.92, F1 ±0.13, F2 ±0.15 μB. This calculation leaves out the U, so its moments and gap differ from the ground state's. Without spin–orbit coupling, and on a rough k-mesh, the gap is about 2.9 eV.", "The easy axis comes out as c. Spins at right angles to it, along a, cost 0.0175 meV per magnetic atom more, so K = 0.0218 MJ/m³. K is less than semilocal functionals usually miss by in an insulator, so which direction is easier isn't settled.", "In meV per magnetic atom, the energy along a less that along c is made of +0.0321 from spin–orbit coupling in second variation and −0.0146 from the dipolar fields between the atoms (without a sample's shape). Half the change in each element's spin–orbit energy is Cs −0.0018, Fe +0.0128, F +0.0204. That splits what two elements cause together equally between them, and would add up to the first part if second order were exact.", "Orbital moments are means over a site's atoms, projected on orthogonalised (Löwdin) atomic orbitals, in second variation, and positive where parallel to the atom's spin.", "The dipolar part is summed over the spin density of the run without spin–orbit coupling. It leaves out each atom's field on itself, taking an atom to be all the points that lie nearest to it. With touching spheres as the atoms, it would be −0.0110 meV per magnetic atom, in place of −0.0146.", "In its projected form, r²SCAN sees the spin density only along the direction that is being tested, so a tilt of the spins away from that direction has no exchange field.", "The finest k-mesh has 256 points, with a smearing of 0.05 eV. The directions are compared by their free energies at that smearing. The PAW data and the cutoff, of 627 eV, are the defaults of the DFT code.", "The remaining notes are on the crystal's structure and ground state.", "The magnetic order is undecided, since the lowest states are too close to rank with confidence."]}, "run_times": {"this_property": ["r²SCAN single point (28 atoms, 32 k-points, spin-polarised): 31 s on 8 vCPUs (Intel Xeon).", "NumPy and SciPy, dipolar sum over the spin density: 38 s on 8 vCPUs (Intel Xeon).", "r²SCAN single point with force-theorem magnetic anisotropy, continued from the converged state, 2 runs (28 atoms, 32 k-points, spin-polarised): 89 s and 3.6 min (256-point k-mesh for the non-self-consistent bands) on 8 vCPUs (Intel Xeon).", "Together these used 50 vCPU-minutes."]}}